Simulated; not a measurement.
{"formula": "As2P", "space_group": "Cm", "property": "orbital make-up of the electronic states", "method": {"name": "r²SCAN+rVV10, with Löwdin's projections of the states", "program": "our DFT code", "known_error": "In our tests on 61 crystals, our DFT code and VASP agreed within 0.05 eV on a centre and 1 point on a share nine times in ten, but another choice of orbitals often changes a share by 10 to 60% of itself, and typically moves a centre by 0.1 eV, or by 0.3 for an early metal's d and 0.7 for a metal's p."}, "notes": ["Our DFT code projects the states on free atoms' orbitals, made orthogonal by Löwdin's method, and our own script averages over energy, so counts and shares are approximate.", "A shell's centre is the mean energy of the middle 80% of its filled states, over all its element's atoms, and its marks are the means around their 10% and 90% points. Its count includes its share of the bonds, so a formally empty shell has one too.", "Energies are from the valence-band top, and states are counted down to −17 eV. A shell may have gaps between its marks, so its centre is a mean and needn't be a level. Weight in a distant band can pull a mark far out, and the centre too.", "The shares of the highest filled and the lowest empty state are means over any states that are degenerate with them. Those within 0.3 eV can differ, since a flatter band nearby can outweigh that state.", "The rest of the states lies in shells that aren't named, such as most elements' outer s, or in no orbital, as between the atoms."], "caution": "The crystal's structure or ground state is in some doubt; see the notes after the results.", "structure": {"cell": {"a": 11.093, "b": 3.514, "c": 8.303, "beta": 121.57}, "sites": [["As", "2a", 0, 0, 0], ["As", "2a", 0.1767, 0, 0.646], ["As", "2a", 0.3685, 0, 0.5766], ["As", "2a", 0.7871, 0, 0.3364], ["P", "2a", 0.5405, 0, 0.2168], ["P", "2a", 0.7522, 0, 0.869]], "relaxed_in": "r²SCAN+rVV10", "starting_structure": "a calculated one from the Alexandria database"}, "values": {"filled_shells": {"As 4s": {"electrons_per_atom": 1.8, "centre_eV": -11.04, "lower_mark_eV": -14.6, "upper_mark_eV": -4.3}, "As 4p": {"electrons_per_atom": 3.2, "centre_eV": -4.16, "lower_mark_eV": -10.2, "upper_mark_eV": -1.6}, "P 3p": {"electrons_per_atom": 3.3, "centre_eV": -4.06, "lower_mark_eV": -10.0, "upper_mark_eV": -1.5}}, "shares_within_0.3_eV_of_the_valence_band_top_percent": {"As 4p": 50, "P 3p": 35, "As 4s": 9, "the rest": 6}, "shares_within_0.3_eV_of_the_conduction_band_bottom_percent": {"As 4p": 56, "P 3p": 19, "As 4s": 13, "the rest": 12}, "shares_of_the_highest_filled_state_percent": {"As 4p": 48, "P 3p": 36, "As 4s": 11, "the rest": 5}, "shares_of_the_lowest_empty_state_percent": {"As 4p": 55, "P 3p": 18, "As 4s": 14, "the rest": 13}}, "ground_state": {"method": "r²SCAN+rVV10", "program": "our DFT code", "energy_above_hull_meV_per_atom": 41, "magnetic_order": "none"}, "notes_on_the_results": {"notes": ["The remaining notes are on the crystal's structure and ground state.", "In r²SCAN+rVV10, a gap as narrow as this crystal's is often half the real one, or less."]}, "run_times": {"this_property": ["Our DFT code, r²SCAN+rVV10 single point with density of states (6 atoms, 9×9×9 k-mesh, 17×17×17 k-mesh for the density of states): 61 s on 16 vCPUs (AMD EPYC)."]}}